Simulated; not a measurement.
{"formula": "TiMo15", "space_group": "Cmmm", "property": "relaxed structure and formation energy", "method": {"name": "r²SCAN", "program": "dft", "known_error": "On alloys and other crystals with few anions or none in our tests, it missed measured formation enthalpies by 0.05 eV per atom and volumes by 1.5% on average. Its competing phases and elements may have used any of our builds. Put on one zero, their energies agreed within 0.13 meV per atom in nine of ten, but about one magnetic run in fifty ended in another state."}, "notes": ["A learned potential took the relaxation's first steps, and DFT finished it. No distortion of lower symmetry was looked for, except any that an order of spins or orbitals brings, so the crystal may be unstable against one.", "The hull is built from a list of measured and predicted phases of these elements, in the same method. Most of those were relaxed by a learned potential and then loosely by DFT, which in a few left the potential's cell as it was.", "In our tests the cohesive energies of 22 transition metals missed by 0.4 eV per atom on average, and a compound carries its elements' errors in proportion.", "The states at the Fermi level are averaged over about 0.1 eV.", "A label such as Mo1 counts that element's sites, in the structure's order.", "The formation energy is relative to ω-Ti (lower in r²SCAN than its usual form) and bcc Mo.", "Our list of phases has no other structure of this formula, so none was compared."], "values": {"formation_energy_eV_per_atom": -0.051, "energy_above_hull_meV_per_atom": 0, "cohesive_energy_eV_per_atom": 5.62, "band_gap_eV": 0.0, "states_at_fermi_level_per_eV_per_atom": 0.48, "unenhanced_sommerfeld_coefficient_mJ_per_K2_per_mol_of_atoms": 1.14, "density_g_per_cm3": 9.88, "volume_Å3_per_atom": 15.62, "magnetic_order": "none", "dimensions_of_bonding": 3, "is_polar": false, "nearest_neighbours_Å": {"Mo–Mo": 2.71, "Ti–Mo": 2.73}, "neighbours": {"Ti": "14 Mo (8 at 2.73 to 2.74 and 6 at 3.14 to 3.15 Å)", "Mo1": "12 Mo (4 at 2.73, 4 at 2.74 and 4 at 3.15 Å) and 2 Ti at 3.15 Å", "Mo2, Mo3 and Mo5": "14 Mo (8 at 2.71 to 2.73 and 6 at 3.14 to 3.16 Å)", "Mo4": "12 Mo (6 at 2.72 to 2.73 and 6 at 3.15 to 3.16 Å) and 2 Ti at 2.73 Å", "Mo6": "13 Mo (8 at 2.72 to 2.73 and 5 at 3.15 to 3.16 Å) and 1 Ti at 3.14 Å", "Mo7": "13 Mo (7 at 2.71 to 2.74 and 6 at 3.14 to 3.16 Å) and 1 Ti at 2.74 Å"}, "lowest_mixture_of_other_formulas": [{"formula": "TiMo11", "space_group": "Cmmm", "share_of_atoms": 0.75, "formation_energy_eV_per_atom": -0.064, "structure_is_by_analogy": true}, {"formula": "Mo", "share_of_atoms": 0.25}], "energy_above_that_mixture_meV_per_atom": -3}, "structure": {"cell": {"a": 6.297, "b": 8.909, "c": 8.909}, "sites": [["Ti", "2a", 0, 0, 0], ["Mo", "2b", 0.5, 0, 0], ["Mo", "2c", 0.5, 0, 0.5], ["Mo", "2d", 0, 0, 0.5], ["Mo", "4e", 0.25, 0.25, 0], ["Mo", "4f", 0.25, 0.25, 0.5], ["Mo", "8n", 0, 0.2488, 0.2493], ["Mo", "8o", 0.2506, 0, 0.2516]], "relaxed_in": "r²SCAN", "before_relaxation": {"source": "a guess, made by putting other elements into another crystal's structure, and relaxing or resizing it with learned potentials", "space_group": "Cmmm", "cell": {"a": 6.316, "b": 8.933, "c": 8.942}, "sites": [["Ti", "2a", 0, 0, 0], ["Mo", "2b", 0.5, 0, 0], ["Mo", "2c", 0.5, 0, 0.5], ["Mo", "2d", 0, 0, 0.5], ["Mo", "4e", 0.25, 0.25, 0], ["Mo", "4f", 0.25, 0.25, 0.5], ["Mo", "8n", 0, 0.2492, 0.2487], ["Mo", "8o", 0.251, 0, 0.2518]]}}, "notes_on_the_results": {"notes": ["The relaxed crystal is itself among the listed phases, one built by analogy with a form of TiWMo₁₄.", "No lower state came from starting with parallel spins."]}, "run_times": {"relaxation_and_ground_state": ["The learned potential PET-MAD, first guess at the structure, which DFT may not use (16 atoms): 15 s on 4 vCPUs (AMD EPYC).", "r²SCAN single point, 2 runs (16 atoms): 14 s (144 k-points, light settings) and 23 s (48 k-points, spin-polarised) on 4 vCPUs (AMD EPYC).", "r²SCAN single point, 3 runs (16 atoms): from 8 s (144 k-points, spin-polarised, light settings) to 16 s (864 k-points) on 16 vCPUs (AMD EPYC), summing to 37 s.", "r²SCAN relaxation, 2 runs (16 atoms, 5 steps): 15 s (144 k-points) and 55 s (864 k-points) on 16 vCPUs (AMD EPYC).", "r²SCAN single point with band energies (16 atoms, 245 k-points, bands at 154 k-points): 12 s on 16 vCPUs (AMD EPYC).", "Together these used 35 vCPU-minutes."]}}